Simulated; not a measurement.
{"formula": "C10H21ClN2O", "space_group": "P2_1", "property": "spin–orbit splittings at the band edges", "method": {"name": "r²SCAN with spin–orbit coupling", "program": "dft", "known_error": "In our tests on 11 semiconductors with no atom heavier than tellurium, r²SCAN's split-off energies were typically 5% under the measured ones (in Carrier and Wei, arXiv:cond-mat/0403409), while its gaps are usually too narrow, and its spin splittings have had only one test against measurement (Sakano et al., arXiv:1205.3005)."}, "notes": ["The bands, and so the gap, were made self-consistent with spin–orbit coupling, with no atom moved.", "Coordinates of k are in the reciprocal axes of the conventional cell.", "The remaining notes are on the crystal's structure and ground state.", "In a crystal of molecules, the gap in r²SCAN+rVV10 was typically 35 to 45% narrower than by G₀W₀ in our tests."], "values": {"r²SCAN_gap_without_the_coupling_eV": 3.22, "r²SCAN_gap_with_the_coupling_eV": 3.22, "valence_top_at": "zone-boundary point k = (0.5, 0, −0.5)", "conduction_bottom_at": "zone-boundary point k = (0.5, 0, 0)", "valence_spin_splitting_meV": 0, "valence_spin_splitting_coefficient_α_eV_Å": "under 0.05", "conduction_spin_splitting_meV": 0, "conduction_spin_splitting_coefficient_α_eV_Å": "under 0.05"}, "structure": {"cell": {"a": 5.26, "b": 11.459, "c": 9.775, "beta": 102.81}, "sites": [["C", "2a", 0.0206, 0, 0.2876], ["C", "2a", 0.0498, 0.9105, 0.0618], ["C", "2a", 0.072, 0.5962, 0.5034], ["C", "2a", 0.0906, 0.8066, 0.8492], ["C", "2a", 0.1314, 0.4697, 0.8589], ["C", "2a", 0.1603, 0.0367, 0.5838], ["C", "2a", 0.2178, 0.6737, 0.442], ["C", "2a", 0.2486, 0.4544, 0.1666], ["C", "2a", 0.4157, 0.3134, 0.562], ["C", "2a", 0.4392, 0.7344, 0.5181], ["H", "2a", 0.0242, 0.2652, 0.2446], ["H", "2a", 0.0768, 0.9198, 0.3474], ["H", "2a", 0.1293, 0.9422, 0.5842], ["H", "2a", 0.1463, 0.8352, 0.1197], ["H", "2a", 0.118, 0.526, 0.177], ["H", "2a", 0.1956, 0.9719, 0.0407], ["H", "2a", 0.2006, 0.0467, 0.2817], ["H", "2a", 0.1562, 0.6872, 0.3299], ["H", "2a", 0.2083, 0.7434, 0.9189], ["H", "2a", 0.2017, 0.0696, 0.691], ["H", "2a", 0.215, 0.2975, 0.0519], ["H", "2a", 0.2177, 0.8733, 0.8214], ["H", "2a", 0.2134, 0.5491, 0.9131], ["H", "2a", 0.2065, 0.2985, 0.5257], ["H", "2a", 0.2934, 0.4114, 0.8528], ["H", "2a", 0.3323, 0.0512, 0.5405], ["H", "2a", 0.292, 0.6179, 0.6954], ["H", "2a", 0.3323, 0.4143, 0.2674], ["H", "2a", 0.4015, 0.4872, 0.118], ["H", "2a", 0.4691, 0.2988, 0.6751], ["H", "2a", 0.5475, 0.9047, 0.4599], ["O", "2a", 0.4785, 0.2254, 0.3512], ["N", "2a", 0.0932, 0.3636, 0.0765], ["N", "2a", 0.135, 0.5722, 0.6403], ["Cl", "2a", 0.3319, 0.1672, 0.9392]], "relaxed_in": "r²SCAN+rVV10", "starting_structure": "a measured one from the Crystallography Open Database"}, "ground_state": {"method": "r²SCAN+rVV10", "program": "dft", "energy_above_hull_meV_per_atom": 116, "magnetic_order": "none"}, "notes_on_the_results": {"notes": ["Without the coupling, neither edge is a threefold level that lies clear of the other bands, so no split-off energy is given.", "Spins at the valence edge: the band's two branches lie within 1 meV of each other. Near the zone-boundary point k = (0.5, 0, −0.5) they have no splitting that is linear in k, or one with a coefficient under 0.05 eV Å.", "Spins at the conduction edge: the band's two branches lie within 1 meV of each other. Near the zone-boundary point k = (0.5, 0, 0) they have no splitting that is linear in k, or one with a coefficient under 0.05 eV Å.", "The remaining notes are on the crystal's structure and ground state.", "Its volume ends 5% smaller than in the measured structure from which it began. The calculation leaves out thermal and zero-point expansion."]}, "run_times": {"this_property": ["r²SCAN single point, 2 runs (70 atoms): 11 s (20 k-points) and 35 s (72 k-points) on 16 vCPUs (AMD EPYC).", "r²SCAN single point with band energies, 2 runs (70 atoms, 20 k-points): 15 s (bands at 10 k-points) and 32 s (bands at 57 k-points) on 16 vCPUs (AMD EPYC).", "r²SCAN+SOC single point with band energies (70 atoms, 20 k-points, with a search for the band edges over many further k-points): 2.1 min on 16 vCPUs (AMD EPYC).", "Together these used 58 vCPU-minutes."]}}